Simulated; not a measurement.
{"series": "Fluorite oxides with 2 Sn on cation sites, in a cell of 32 formula units, stress-free", "what_changes": "the host", "about": "These values are gathered from the members' own records, and the series may have further members that aren't given here. A pair of members is compared in the methods that have both. The methods disagree on it if two put it in opposite orders, each by more than any stated margin, and it's otherwise too close to tell if one is within that margin. Signs are counted likewise. A percentage is null where the mean size is within the margin. Agreement between methods doesn't show that they're right.", "quantities": [{"quantity": "the monoclinic (P2₁/c) phase's energy over the polar phase's, in meV per formula unit", "methods_and_checks": ["DFT, from structures that the learned potential PET-MAD proposed. Each semilocal functional has its own relaxations, and any other method is a single point on those of r²SCAN+rVV10. The nearest checks against measurements follow, for r²SCAN+rVV10. The tetragonal phase's energy over the monoclinic's at 0 K, against the heats of that change in hot HfO2 and ZrO2: 28% too high on 2 values (mark 30%); the change is 98% off. This missed our marks. Whether the dopants with which one lab found a high remanent polarisation (Y, La, Sr, Ba, Nd, Sm and Er) favour polar over monoclinic HfO2, at 6.25%, more than those with a low one (Al, Ga, In, Mg, Co and Ni): 42 of 42 pairs go the right way. This met our marks. The order within either group wasn't tested. Which way HfO2's phases move with more Y, Sr, Ba, Mg or Ce, against experiment: 5 of 6 go the right way. This met our marks. The wrong one is Mg's."], "members": [{"member": "Hf0.5Zr0.5O2", "r²SCAN+rVV10": -34.3, "r²SCAN": -50.9, "PBEsol": -51.1, "LDA": -38.9, "HSE06": -61.2}, {"member": "HfO2", "r²SCAN+rVV10": -39.7, "r²SCAN": -57.2, "PBEsol": -55.5, "LDA": -44.3, "HSE06": -65.4}, {"member": "ZrO2", "r²SCAN+rVV10": -29.9, "r²SCAN": -45.8, "PBEsol": -47.5, "LDA": -34.6, "HSE06": -57.7}], "agreement": {"margin": 2.0, "all methods": {"on_each_member's_sign": {"agree": 3, "disagree": 0}, "on_each_pair's_order": {"agree": 3, "disagree": 0}}, "r²SCAN against r²SCAN+rVV10": {"on_each_member's_sign": {"agree": 3, "disagree": 0}, "on_each_pair's_order": {"agree": 3, "disagree": 0}, "mean_difference": -16.7, "mean_absolute_difference_as_percent_of_the_mean_size": 48.1, "mean_absolute_difference_in_changes_between_members_as_percent_of_their_mean_size": 16.3}, "PBEsol against r²SCAN+rVV10": {"on_each_member's_sign": {"agree": 3, "disagree": 0}, "on_each_pair's_order": {"agree": 3, "disagree": 0}, "mean_difference": -16.7, "mean_absolute_difference_as_percent_of_the_mean_size": 48.3, "mean_absolute_difference_in_changes_between_members_as_percent_of_their_mean_size": 18.4}, "LDA against r²SCAN+rVV10": {"on_each_member's_sign": {"agree": 3, "disagree": 0}, "on_each_pair's_order": {"agree": 3, "disagree": 0}, "mean_difference": -4.63, "mean_absolute_difference_as_percent_of_the_mean_size": 13.4, "mean_absolute_difference_in_changes_between_members_as_percent_of_their_mean_size": 1.0}, "HSE06 against r²SCAN+rVV10": {"on_each_member's_sign": {"agree": 3, "disagree": 0}, "on_each_pair's_order": {"agree": 3, "disagree": 0}, "mean_difference": -26.8, "mean_absolute_difference_as_percent_of_the_mean_size": 77.4, "mean_absolute_difference_in_changes_between_members_as_percent_of_their_mean_size": 21.4}}}, {"quantity": "the tetragonal (P4₂/nmc) phase's energy over the polar phase's, in meV per formula unit", "methods_and_checks": ["DFT, from structures that the learned potential PET-MAD proposed. Each semilocal functional has its own relaxations, and any other method is a single point on those of r²SCAN+rVV10. The nearest checks against measurements follow, for r²SCAN+rVV10. The tetragonal phase's energy over the monoclinic's at 0 K, against the heats of that change in hot HfO2 and ZrO2: 28% too high on 2 values (mark 30%); the change is 98% off. This missed our marks. Whether the dopants with which one lab found a high remanent polarisation (Y, La, Sr, Ba, Nd, Sm and Er) favour polar over monoclinic HfO2, at 6.25%, more than those with a low one (Al, Ga, In, Mg, Co and Ni): 42 of 42 pairs go the right way. This met our marks. The order within either group wasn't tested. Which way HfO2's phases move with more Y, Sr, Ba, Mg or Ce, against experiment: 5 of 6 go the right way. This met our marks. The wrong one is Mg's."], "members": [{"member": "Hf0.5Zr0.5O2", "note": "Its own record lists a doubt. Of the Hf and Zr that could have eight bonds in the tetragonal cell, fewer keep them in r²SCAN (60%) than in r²SCAN+rVV10 (100%). So that cell has distorted there, and part of the difference between the functionals is one of structure.", "r²SCAN+rVV10": 50.3, "PBEsol": 46.5, "LDA": 37.1, "HSE06": 48.4}, {"member": "HfO2", "note": "Its own record lists a doubt. Of the Hf and Zr that could have eight bonds in the tetragonal cell, fewer keep them in r²SCAN (27%) than in r²SCAN+rVV10 (83%). So that cell has distorted there, and part of the difference between the functionals is one of structure.", "r²SCAN+rVV10": 73.8, "PBEsol": 67.6, "LDA": 63.0, "HSE06": 64.6}, {"member": "ZrO2", "r²SCAN+rVV10": 25.2, "r²SCAN": 27.6, "PBEsol": 23.6, "LDA": 9.5, "HSE06": 28.1}]}, {"quantity": "the polar phase's gap, in eV", "methods_and_checks": ["DFT, from structures that the learned potential PET-MAD proposed. Each semilocal functional has its own relaxations, and any other method is a single point on those of r²SCAN+rVV10. The gap counts a defect's level. The nearest checks against measurements follow. The HSE06 gap, against a film of Hf0.5Zr0.5O2: 6% too high on 1 value (mark 10%). This met our marks."], "members": [{"member": "Hf0.5Zr0.5O2", "r²SCAN+rVV10": 4.31, "r²SCAN": 4.3, "PBEsol": 3.64, "LDA": 3.69, "HSE06": 5.41}, {"member": "HfO2", "r²SCAN+rVV10": 4.47, "r²SCAN": 4.45, "PBEsol": 3.75, "LDA": 3.81, "HSE06": 5.58}, {"member": "ZrO2", "r²SCAN+rVV10": 4.2, "r²SCAN": 4.2, "PBEsol": 3.55, "LDA": 3.6, "HSE06": 5.29}], "agreement": {"margin": 0.03, "all methods": {"on_each_member's_sign": {"agree": 3, "disagree": 0}, "on_each_pair's_order": {"agree": 3, "disagree": 0}}, "r²SCAN against r²SCAN+rVV10": {"on_each_member's_sign": {"agree": 3, "disagree": 0}, "on_each_pair's_order": {"agree": 3, "disagree": 0}, "mean_difference": -0.01, "mean_absolute_difference_as_percent_of_the_mean_size": 0.2, "mean_absolute_difference_in_changes_between_members_as_percent_of_their_mean_size": 7.4}, "PBEsol against r²SCAN+rVV10": {"on_each_member's_sign": {"agree": 3, "disagree": 0}, "on_each_pair's_order": {"agree": 3, "disagree": 0}, "mean_difference": -0.68, "mean_absolute_difference_as_percent_of_the_mean_size": 15.7, "mean_absolute_difference_in_changes_between_members_as_percent_of_their_mean_size": 25.9}, "LDA against r²SCAN+rVV10": {"on_each_member's_sign": {"agree": 3, "disagree": 0}, "on_each_pair's_order": {"agree": 3, "disagree": 0}, "mean_difference": -0.627, "mean_absolute_difference_as_percent_of_the_mean_size": 14.5, "mean_absolute_difference_in_changes_between_members_as_percent_of_their_mean_size": 22.2}, "HSE06 against r²SCAN+rVV10": {"on_each_member's_sign": {"agree": 3, "disagree": 0}, "on_each_pair's_order": {"agree": 3, "disagree": 0}, "mean_difference": 1.1, "mean_absolute_difference_as_percent_of_the_mean_size": 25.4, "mean_absolute_difference_in_changes_between_members_as_percent_of_their_mean_size": 7.4}}}, {"quantity": "the barrier to uniform reversal by the tetragonal structure, in meV per formula unit", "methods_and_checks": ["DFT, from structures that the learned potential PET-MAD proposed. Each semilocal functional has its own relaxations, and any other method is a single point on those of r²SCAN+rVV10. A barrier is its top over the starting state, so it leaves out the larger climb from any lower structure on the way. Barriers have no measured values. The nearest checks against measurements follow, for r²SCAN+rVV10. The steepest slope of a uniform reversal's energy against its polarisation, on the route where it's least, against the coercive fields along c of (111) HfO2 films with Ce, Y or Zr: 7.7 times as large on 5 values (mark 50%). This missed our marks. Films switch by nuclei and moving walls."], "members": [{"member": "Hf0.5Zr0.5O2", "r²SCAN+rVV10": 58.6, "r²SCAN": 57.7, "PBEsol": 54.5, "LDA": 53.7, "HSE06": 53.7}, {"member": "HfO2", "r²SCAN+rVV10": 83.0, "r²SCAN": 81.6, "PBEsol": 75.9, "LDA": 75.4, "HSE06": 76.6}, {"member": "ZrO2", "r²SCAN+rVV10": 39.7, "r²SCAN": 38.4, "PBEsol": 37.9, "LDA": 35.9, "HSE06": 37.7}], "agreement": {"margin": 2.0, "all methods": {"on_each_member's_sign": {"agree": 3, "disagree": 0}, "on_each_pair's_order": {"agree": 3, "disagree": 0}}, "r²SCAN against r²SCAN+rVV10": {"on_each_member's_sign": {"agree": 3, "disagree": 0}, "on_each_pair's_order": {"agree": 3, "disagree": 0}, "mean_difference": -1.2, "mean_absolute_difference_as_percent_of_the_mean_size": 2.0, "mean_absolute_difference_in_changes_between_members_as_percent_of_their_mean_size": 1.2}, "PBEsol against r²SCAN+rVV10": {"on_each_member's_sign": {"agree": 3, "disagree": 0}, "on_each_pair's_order": {"agree": 3, "disagree": 0}, "mean_difference": -4.33, "mean_absolute_difference_as_percent_of_the_mean_size": 7.2, "mean_absolute_difference_in_changes_between_members_as_percent_of_their_mean_size": 12.2}, "LDA against r²SCAN+rVV10": {"on_each_member's_sign": {"agree": 3, "disagree": 0}, "on_each_pair's_order": {"agree": 3, "disagree": 0}, "mean_difference": -5.43, "mean_absolute_difference_as_percent_of_the_mean_size": 9.0, "mean_absolute_difference_in_changes_between_members_as_percent_of_their_mean_size": 8.8}, "HSE06 against r²SCAN+rVV10": {"on_each_member's_sign": {"agree": 3, "disagree": 0}, "on_each_pair's_order": {"agree": 3, "disagree": 0}, "mean_difference": -4.43, "mean_absolute_difference_as_percent_of_the_mean_size": 7.3, "mean_absolute_difference_in_changes_between_members_as_percent_of_their_mean_size": 10.2}}}, {"quantity": "the barrier to uniform reversal across the cation planes, in meV per formula unit", "methods_and_checks": ["DFT, from structures that the learned potential PET-MAD proposed. Each semilocal functional has its own relaxations, and any other method is a single point on those of r²SCAN+rVV10. A barrier is its top over the starting state, so it leaves out the larger climb from any lower structure on the way. Barriers have no measured values. The nearest checks against measurements follow, for r²SCAN+rVV10. The steepest slope of a uniform reversal's energy against its polarisation, on the route where it's least, against the coercive fields along c of (111) HfO2 films with Ce, Y or Zr: 7.7 times as large on 5 values (mark 50%). This missed our marks. Films switch by nuclei and moving walls."], "members": [{"member": "Hf0.5Zr0.5O2", "r²SCAN+rVV10": 147.9, "r²SCAN": 162.0, "PBEsol": 151.6, "LDA": 147.1, "HSE06": 180.8}, {"member": "HfO2", "r²SCAN+rVV10": 166.3, "r²SCAN": 180.7, "PBEsol": 168.6, "LDA": 164.2, "HSE06": 197.7}, {"member": "ZrO2", "r²SCAN+rVV10": 129.5, "r²SCAN": 143.6, "PBEsol": 134.8, "LDA": 130.1, "HSE06": 164.3}], "agreement": {"margin": 2.0, "all methods": {"on_each_member's_sign": {"agree": 3, "disagree": 0}, "on_each_pair's_order": {"agree": 3, "disagree": 0}}, "r²SCAN against r²SCAN+rVV10": {"on_each_member's_sign": {"agree": 3, "disagree": 0}, "on_each_pair's_order": {"agree": 3, "disagree": 0}, "mean_difference": 14.2, "mean_absolute_difference_as_percent_of_the_mean_size": 9.6, "mean_absolute_difference_in_changes_between_members_as_percent_of_their_mean_size": 0.8}, "PBEsol against r²SCAN+rVV10": {"on_each_member's_sign": {"agree": 3, "disagree": 0}, "on_each_pair's_order": {"agree": 3, "disagree": 0}, "mean_difference": 3.77, "mean_absolute_difference_as_percent_of_the_mean_size": 2.5, "mean_absolute_difference_in_changes_between_members_as_percent_of_their_mean_size": 8.2}, "LDA against r²SCAN+rVV10": {"on_each_member's_sign": {"agree": 3, "disagree": 0}, "on_each_pair's_order": {"agree": 3, "disagree": 0}, "mean_difference": -0.767, "mean_absolute_difference_as_percent_of_the_mean_size": 0.8, "mean_absolute_difference_in_changes_between_members_as_percent_of_their_mean_size": 7.3}, "HSE06 against r²SCAN+rVV10": {"on_each_member's_sign": {"agree": 3, "disagree": 0}, "on_each_pair's_order": {"agree": 3, "disagree": 0}, "mean_difference": 33.0, "mean_absolute_difference_as_percent_of_the_mean_size": 22.3, "mean_absolute_difference_in_changes_between_members_as_percent_of_their_mean_size": 9.2}}}, {"quantity": "the barrier on the lowest free path found, in meV per formula unit", "methods_and_checks": ["DFT, from structures that the learned potential PET-MAD proposed. Each semilocal functional has its own relaxations, and any other method is a single point on those of r²SCAN+rVV10. A barrier is its top over the starting state, so it leaves out the larger climb from any lower structure on the way. On a free path the rows of atoms needn't reverse in step, so its barrier depends on the cell's size. The main method is r²SCAN+rVV10. The other methods have only the saddle that is highest in the main one. Barriers have no measured values. The nearest checks against measurements follow, for r²SCAN+rVV10. The steepest slope of a uniform reversal's energy against its polarisation, on the route where it's least, against the coercive fields along c of (111) HfO2 films with Ce, Y or Zr: 7.7 times as large on 5 values (mark 50%). This missed our marks. Films switch by nuclei and moving walls."], "members": [{"member": "Hf0.5Zr0.5O2", "r²SCAN+rVV10": 56.4, "PBEsol": 56.0, "LDA": 55.3}, {"member": "HfO2", "r²SCAN+rVV10": 60.8, "PBEsol": 59.8, "LDA": 59.1}, {"member": "ZrO2", "note": "Its own record lists a doubt. The free path's top lies at 2.15 eV a cell in PET-MAD and 1.10 in r²SCAN+rVV10, where an atom has moved 0.52 Å from the path. So the search is a poor guide here, and it wasn't tested that this saddle still joins the two states.", "r²SCAN+rVV10": 34.4, "r²SCAN": 32.4, "PBEsol": 34.3, "LDA": 33.0, "HSE06": 31.3}]}, {"quantity": "the polarisation that reverses by the tetragonal structure, in μC/cm²", "methods_and_checks": ["DFT, from structures that the learned potential PET-MAD proposed. Each semilocal functional has its own relaxations, and any other method is a single point on those of r²SCAN+rVV10. The nearest checks against measurements follow, for r²SCAN+rVV10. The polarisation by the tetragonal route, against spontaneous ones inferred from Y-doped HfO2 films: 12% off on 3 values (mark 20%). This met our marks. That polarisation, against √3 times the remanent one of (111) HfO2 films with Ce, Y or Zr: 2.1 times as large on 5 values (mark 20%); the changes are 46% off; 2 of 2 go the right way. This missed our marks. A remanent value counts only the part of a film that is polar and switches."], "members": [{"member": "Hf0.5Zr0.5O2", "r²SCAN+rVV10": 52.2, "r²SCAN": 49.7, "PBEsol": 52.8, "LDA": 55.3}, {"member": "HfO2", "r²SCAN+rVV10": 52.7, "r²SCAN": 50.3, "PBEsol": 52.9, "LDA": 55.6}, {"member": "ZrO2", "r²SCAN+rVV10": 51.8, "r²SCAN": 48.8, "PBEsol": 52.5, "LDA": 54.9}], "agreement": {"margin": 0.3, "all methods": {"on_each_member's_sign": {"agree": 3, "disagree": 0}, "on_each_pair's_order": {"agree": 1, "disagree": 0, "too_close_to_tell": 2}}, "r²SCAN against r²SCAN+rVV10": {"on_each_member's_sign": {"agree": 3, "disagree": 0}, "on_each_pair's_order": {"agree": 3, "disagree": 0}, "mean_difference": -2.63, "mean_absolute_difference_as_percent_of_the_mean_size": 5.0, "mean_absolute_difference_in_changes_between_members_as_percent_of_their_mean_size": 66.7}, "PBEsol against r²SCAN+rVV10": {"on_each_member's_sign": {"agree": 3, "disagree": 0}, "on_each_pair's_order": {"agree": 1, "disagree": 0, "too_close_to_tell": 2}, "mean_difference": 0.5, "mean_absolute_difference_as_percent_of_the_mean_size": 1.0, "mean_absolute_difference_in_changes_between_members_as_percent_of_their_mean_size": 55.6}, "LDA against r²SCAN+rVV10": {"on_each_member's_sign": {"agree": 3, "disagree": 0}, "on_each_pair's_order": {"agree": 2, "disagree": 0, "too_close_to_tell": 1}, "mean_difference": 3.03, "mean_absolute_difference_as_percent_of_the_mean_size": 5.8, "mean_absolute_difference_in_changes_between_members_as_percent_of_their_mean_size": 22.2}}}, {"quantity": "the polarisation that reverses across the cation planes, in μC/cm²", "methods_and_checks": ["DFT, from structures that the learned potential PET-MAD proposed. Each semilocal functional has its own relaxations, and any other method is a single point on those of r²SCAN+rVV10. The nearest checks against measurements follow, for r²SCAN+rVV10. The polarisation by the tetragonal route, against spontaneous ones inferred from Y-doped HfO2 films: 12% off on 3 values (mark 20%). This met our marks. That polarisation, against √3 times the remanent one of (111) HfO2 films with Ce, Y or Zr: 2.1 times as large on 5 values (mark 20%); the changes are 46% off; 2 of 2 go the right way. This missed our marks. A remanent value counts only the part of a film that is polar and switches."], "members": [{"member": "Hf0.5Zr0.5O2", "r²SCAN+rVV10": 69.0, "r²SCAN": 70.8, "PBEsol": 68.6}, {"member": "HfO2", "PBEsol": 69.2, "LDA": 68.6}, {"member": "ZrO2", "r²SCAN+rVV10": 68.5, "r²SCAN": 70.8, "PBEsol": 68.2, "LDA": 67.6}]}]}